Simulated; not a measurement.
{"formula": "V4MoFe", "space_group": "P4/mmm", "property": "surface energy and work function", "of": {"face": "(0 0 1)", "terminations": ["V, with V at 1.51 Å and Fe at 2.94 Å beneath it as cut", "Mo, with V at 1.54 Å beneath it as cut"]}, "method": {"name": "r²SCAN on a slab", "program": "dft", "known_error": "In our r²SCAN tests on four faces of Fe and Ni, work functions were 0.25 to 1.0 eV too low, and Fe's mean surface energy matched measurement; other magnets' are untested."}, "notes": ["The slab was started in the crystal's magnetic order, and no other was tried at the face.", "The surface stress is rough: in our test on one face of a metal, it went from 0.8 to 1.9 N/m with the mesh and the thickness.", "The moments are sizes, for each element's outermost atoms, however deep those lie. Each is within a sphere whose radius is about 0.4 of its atom's shortest bond, so a change in that bond at the face changes the value by that alone.", "The cut breaks 55.8 V–Mo (2.61 to 3.04 Å) and 11.2 V–V (3.07 Å) bonds per nm², for the two new faces together.", "The slab's two sides differ, so its energy and stress are their means, and any pair of numbers is in the order of the terminations.", "The slab is bare and stoichiometric. A learned potential (PET-OMat) chose its cut and starting positions, from which r²SCAN relaxed it, with its middle held. A reconstruction may have been missed, and no other thickness was tried.", "The remaining notes are on the crystal's structure and ground state.", "r²SCAN can give a metal moments that are too large, or that the real one lacks, and can choose the wrong order."], "values": {"mean_surface_energy_J_per_m2": 3.14, "work_function_eV": [3.38, 3.93], "mean_tensile_surface_stress_averaged_over_directions_N_per_m": 3.0, "outer_atoms_move_out_from_slab_middle_A": [{"V": 0.06}, {"Mo": -0.14}], "moment_within_spheres_of_topmost_atoms_μB": [{"V": 1.78, "Fe": 2.36}, {"V": 0.23, "Fe": 2.26}], "their_moment_within_spheres_in_the_crystal_μB": [{"V": 0.42, "Fe": 2.24}, {"V": 0.42, "Fe": 2.24}]}, "structure": {"cell": {"a": 2.993, "c": 8.944}, "sites": [["V", "2g", 0, 0, 0.3401], ["V", "2h", 0.5, 0.5, 0.1717], ["Mo", "1a", 0, 0, 0], ["Fe", "1d", 0.5, 0.5, 0.5]], "relaxed_in": "r²SCAN", "starting_structure": "a calculated one from the Alexandria database", "slab": {"atoms": 12, "thickness_A": 17.9, "surface_cell": {"a": 2.99, "b": 2.99, "gamma": 90.0}}}, "ground_state": {"method": "r²SCAN", "program": "dft", "energy_above_hull_meV_per_atom": 0, "magnetic_order": "antiferromagnetic"}, "notes_on_the_results": {"notes": ["Another cut of this face gives 2.81 J/m², as the mean of its two sides."]}, "run_times": {"this_property": ["The learned potential PET-OMat, first guess at the structure, which DFT may not use (12 atoms): 8 s on 4 vCPUs (Intel Xeon).", "The learned potential PET-OMat, screening and relaxations of candidate slabs, 3 runs (at most 96 atoms): from 29 s (1 face) to 3.2 min (12 faces) on 16 vCPUs, summing to 4.5 min.", "r²SCAN relaxation in a fixed cell, 6 runs (spin-polarised, cell with vacuum): from 41 s (12 atoms, 169 k-points, 6 steps) to 9.3 min (48 atoms, 39 k-points, 11 steps) on 16 vCPUs, summing to 26 min.", "r²SCAN single point, 9 runs (spin-polarised): from 32 s (12 atoms, 361 k-points, cell with vacuum) to 8.0 min (60 atoms, 52 k-points, cell with vacuum) on 16 vCPUs, summing to 26 min.", "Together these used 15 vCPU-hours.", "These runs were for 6 cuts of its faces together."]}}